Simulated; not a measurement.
{"formula": "K2BaZn2Se4", "space_group": "C2/m", "property": "effective masses", "method": {"name": "r²SCAN+rVV10 without spin–orbit coupling or phonons, as the bare bands' conductivity masses, averaged over each edge's carriers at 300 K", "program": "The DFT code and BoltzTraP2 26.3.1", "known_error": "In our tests against HSE06 with spin–orbit coupling, r²SCAN's mean masses were 8% off for the electrons of 12 semiconductors and 13% off for the holes of nine, which were mostly too light."}, "notes": ["A carrier's mass is the harmonic mean over directions.", "The distance to the next band is the least at one k-point, among the states within 0.1 eV of the edge.", "Coordinates of k are in the reciprocal axes of the conventional cell.", "The remaining notes are on the crystal's structure and ground state.", "The gap in r²SCAN+rVV10 is typically 20 to 30% too narrow, by our tests."], "values": {"electron_mass_mₑ": 0.28, "electron_masses_by_direction_mₑ": {"along b": 0.25, "at 15° from a": 0.27, "at 15° from the normal to the ab plane": 0.34}, "electron_density_of_states_mass_mₑ": 0.27, "effective_density_of_conduction_states_at_300_K_per_cm3": 3.6e+18, "conduction_bottom_at": "Γ", "distance_to_the_next_conduction_band_eV": 0.44, "hole_mass_mₑ": 0.96, "hole_masses_by_direction_mₑ": {"along b": 0.36, "at 7° from c": 3.5, "at 7° from the normal to the bc plane": 9.4}, "hole_density_of_states_mass_mₑ": 1.9, "effective_density_of_valence_states_at_300_K_per_cm3": 6.5e+19, "valence_top_at": "zone-boundary point k = (1, 0, −0.5)", "distance_to_the_next_valence_band_eV": 0.14}, "structure": {"cell": {"a": 16.934, "b": 4.219, "c": 8.707, "beta": 118.37}, "sites": [["K", "4i", 0.1173, 0, 0.5771], ["Ba", "2a", 0, 0, 0], ["Zn", "4i", 0.3284, 0, 0.0354], ["Se", "4i", 0.2193, 0, 0.1564], ["Se", "4i", 0.4817, 0, 0.2582]], "relaxed_in": "r²SCAN+rVV10", "starting_structure": "a calculated one from the Alexandria database"}, "ground_state": {"method": "r²SCAN+rVV10", "program": "dft", "energy_above_hull_meV_per_atom": 49, "magnetic_order": "none"}, "run_times": {"this_property": ["r²SCAN+rVV10 single point with band energies, 6 runs (9 atoms, 40 k-points): from 4 s (bands at 58 k-points) to 10 s (bands at 320 k-points) on 16 vCPUs, summing to 50 s.", "BoltzTraP2, band interpolation and Boltzmann transport (9 atoms, 4 bands, 629 irreducible k-points): 26 s on 4 vCPUs (AMD EPYC).", "Together these used 15 vCPU-minutes."]}}